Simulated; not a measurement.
{"formula": "AgPu2O8", "space_group": "C2/m", "property": "relaxed structure and formation energy", "method": {"name": "r²SCAN", "program": "dft", "known_error": "On compounds of Pa to Cm in our tests, with or without rVV10, it missed over 50 measured formation enthalpies by 0.07 to 0.08 eV per atom and 147 volumes by 2.2% on average."}, "notes": ["A learned potential took the relaxation's first steps, and DFT finished it. No distortion of lower symmetry was looked for, except any that an order of spins or orbitals brings, so the crystal may be unstable against one.", "The values with spin–orbit coupling rest on a further run, with no atom moved and the spins started along c. All the others leave it out. With Pa to Cm we haven't tested the coupling's effect on the formation energy against measurement, and it can differ much between functionals and between programs.", "The hull is built from a list of measured and predicted phases of these elements, in the same method. Most of those were relaxed by a learned potential and then loosely by DFT, which in a few left the potential's cell as it was.", "In our tests the cohesive energies of 22 transition metals missed by 0.4 eV per atom on average, and a compound carries its elements' errors in proportion.", "In our tests the cohesive energies of Th to Cm missed by up to 1 eV per atom.", "The density takes Pu's mass number as 244.", "A label such as O1 counts that element's sites, in the structure's order.", "The formation energy is relative to fcc Ag, distorted δ-Pu (not its usual form, antiferromagnetic in r²SCAN, unlike the real metal) and O₂ molecules.", "Our list of phases has no other structure of this formula, so none was compared.", "A partly filled 5f shell has several states in r²SCAN, and a calculation can end in one that is up to 0.1 eV per atom above the lowest, with another gap and another ranking of the magnetic orders.", "The moments on plutonium are the spins alone, without the orbital moment, which opposes the spin and is usually as large or larger. The real moments on plutonium, and their order, may be quite different, or they may vanish.", "Plutonium has no stable isotope, so this crystal is radioactive.", "Its gap is called direct or indirect in the zone of the magnetic cell, which is twice as large as the crystal's primitive cell and folds its bands. r²SCAN puts the filled 5f levels of plutonium too high and the empty ones too low, so the real gap may be much wider than r²SCAN's, as it was by 1.5 to 2 eV in our tests of three dioxides.", "r²SCAN can choose the wrong magnetic order, or give one to a crystal that really has none."], "values": {"formation_energy_eV_per_atom": -1.82, "energy_above_hull_meV_per_atom": 169, "cohesive_energy_eV_per_atom": 4.74, "band_gap_eV": 0.22, "gap_is_direct": false, "least_direct_gap_eV": 0.45, "density_g_per_cm3": 7.45, "volume_Å3_per_atom": 14.66, "magnetic_order": "antiferromagnetic", "kind_of_order_is_decided_in_this_method": true, "net_moment_μB_per_formula_unit": 0.0, "formation_energy_with_spin_orbit_eV_per_atom": -1.9, "band_gap_with_spin_orbit_eV": 0.19, "dimensions_of_bonding": 3, "is_polar": false, "nearest_neighbours_Å": {"Pu–O": 1.8, "Ag–O": 2.07}, "neighbours": {"Ag": "6 O (2 at 2.07 and 4 at 2.36 Å, the nearest two 180° apart) [AgO₆ octahedron, uneven bonds]", "Pu": "6 O (4 at 1.80 to 2.03 and 2 at 2.32 to 2.38 Å) [PuO₆ octahedron, uneven bonds, angles 72 to 110°]", "O1": "2 Pu at 2.03 and 2.38 Å and 1 Ag at 2.07 Å", "O2": "2 Pu at 1.91 and 2.32 Å (108° apart)", "O3": "1 Pu at 1.80 Å and 1 Ag at 2.36 Å"}, "shortest_distances_of_other_pairs_Å": {"Pu–Pu": 3.43, "Ag–Pu": 3.69}, "lowest_mixture_of_other_formulas": [{"formula": "PuO2", "space_group": "Fm-3m", "share_of_atoms": 0.545, "formation_energy_eV_per_atom": -3.581, "structure_is_from": "the Materials Project"}, {"formula": "O2", "space_group": "C2/m", "share_of_atoms": 0.273, "formation_energy_eV_per_atom": -0.028, "structure_is_from": "the Materials Project"}, {"formula": "AgO", "space_group": "P2_1/c", "share_of_atoms": 0.182, "formation_energy_eV_per_atom": -0.156, "structure_is_from": "the Materials Project"}], "energy_above_that_mixture_meV_per_atom": 169}, "structure": {"cell": {"a": 9.399, "b": 6.869, "c": 6.977, "beta": 134.27}, "sites": [["Ag", "2a", 0, 0, 0], ["Pu", "4i", 0.4956, 0, 0.2413], ["O", "4i", 0.3071, 0, 0.2903], ["O", "4i", 0.3183, 0, 0.79], ["O", "8j", 0.0076, 0.2379, 0.7624]], "relaxed_in": "r²SCAN", "before_relaxation": {"source": "a calculated one from the Alexandria database", "space_group": "C2/m", "cell": {"a": 9.742, "b": 7.237, "c": 6.954, "beta": 134.13}, "sites": [["Ag", "2a", 0, 0, 0], ["Pu", "4i", 0.4909, 0, 0.2387], ["O", "4i", 0.3176, 0, 0.2997], ["O", "4i", 0.3252, 0, 0.791], ["O", "8j", 0.0129, 0.248, 0.7666]]}}, "notes_on_the_results": {"notes": ["Through its 6 O, Ag shares corners with 8 Pu. Through its 6 O, Pu shares edges with 2 Pu, and corners with 4 Ag.", "Spin–orbit coupling changes the gap by at most a third, and on average narrows the direct gaps by under a third of the least one, so the bands are taken not to be inverted by it."]}, "run_times": {"relaxation_and_ground_state": ["The learned potential PET-OMat, first guess at the structure, which DFT may not use (11 atoms): 11 s on 4 vCPUs (Intel Xeon).", "r²SCAN single point, 9 runs (11 atoms): from 31 s (108 k-points, light settings) to 72 s (144 k-points, spin-polarised, light settings) on 4 vCPUs (Intel Xeon), summing to 8.3 min.", "r²SCAN single point, 28 runs (spin-polarised): from 12 s (22 atoms, 60 k-points, light settings) to 4.1 min (22 atoms, 288 k-points) on 16 vCPUs (Intel Xeon), summing to 31 min.", "r²SCAN relaxation (11 atoms, 252 k-points, spin-polarised, 8 steps): 2.2 min on 16 vCPUs (Intel Xeon).", "r²SCAN single point with band energies, 3 runs (22 atoms, spin-polarised): from 42 s (48 k-points, bands at 10 k-points) to 2.7 min (288 k-points, bands at 126 k-points) on 16 vCPUs (Intel Xeon), summing to 5.5 min.", "r²SCAN+SOC single point with band energies, 2 runs (22 atoms, 48 k-points): 5.2 min (bands at 10 k-points) and 24 min (with a search for the band edges over many further k-points) on 16 vCPUs (Intel Xeon).", "Together these used 19 vCPU-hours."]}}